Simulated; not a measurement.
{"formula": "Cs3Pb2MgBr9", "space_group": "P-3m1", "property": "effective masses", "method": {"name": "r²SCAN+rVV10 without spin–orbit coupling or phonons, as the bare bands' conductivity masses, averaged over each edge's carriers at 300 K", "program": "The DFT code and BoltzTraP2 26.3.1", "known_error": "Without spin–orbit coupling, masses in compounds of Tl, Pb, Bi, Po or At can be far off, and in our tests on two lead chalcogenides were about four times the measured ones or more."}, "notes": ["A carrier's mass is the harmonic mean over directions.", "The distance to the next band is the least at one k-point, among the states within 0.1 eV of the edge.", "Spin–orbit coupling on its heavy atoms can change the masses markedly.", "Coordinates of k are in the reciprocal axes of the conventional cell.", "The remaining notes are on the crystal's structure and ground state.", "Without spin–orbit coupling, the gap in r²SCAN+rVV10 of a halide of Tl or Pb is typically about 10% too narrow.", "With spin–orbit coupling a gap in r²SCAN+rVV10 is usually too narrow, so it needn't be nearer the real one than the gap without."], "caution": "Some of these results are doubtful; see the notes after them.", "structure": {"cell": {"a": 8.055, "c": 9.853}, "sites": [["Cs", "1a", 0, 0, 0], ["Cs", "2d", "1/3", "2/3", 0.3359], ["Pb", "2d", "1/3", "2/3", 0.8191], ["Mg", "1b", 0, 0, 0.5], ["Br", "3e", 0.5, 0, 0], ["Br", "6i", 0.1553, 0.8447, 0.6555]], "relaxed_in": "r²SCAN+rVV10", "starting_structure": "a calculated one from the Alexandria database"}, "values": {"electron_mass_mₑ": 0.37, "electron_masses_by_direction_mₑ": {"in the ab plane": 0.3, "along c": 0.63}, "electron_density_of_states_mass_mₑ": 0.38, "effective_density_of_conduction_states_at_300_K_per_cm3": 5.8e+18, "conduction_bottom_at": "Γ", "distance_to_the_next_conduction_band_eV": 0.55, "hole_mass_mₑ": 1.1, "hole_masses_by_direction_mₑ": {"in the ab plane": 1.4, "along c": 0.8}, "hole_density_of_states_mass_mₑ": 3.4, "effective_density_of_valence_states_at_300_K_per_cm3": 1.6e+20, "valence_top_at": "near k = (0.12, 0.15, 0.01)", "distance_to_the_next_valence_band_eV": 0.43}, "ground_state": {"method": "r²SCAN+rVV10", "program": "dft", "energy_above_hull_meV_per_atom": 31, "magnetic_order": "none"}, "notes_on_the_results": {"notes": ["With spin–orbit coupling the conduction bottom is at A, so the electrons' masses may differ from these."]}, "run_times": {"this_property": ["r²SCAN+rVV10 single point with band energies, 5 runs (15 atoms, 18 k-points): from 4 s (bands at 19 k-points) to 16 s (bands at 320 k-points) on 16 vCPUs, summing to 57 s.", "r²SCAN+rVV10 single point with band energies (15 atoms, 18 k-points, bands at 1 k-point): 12 s on 4 vCPUs (Intel Xeon).", "BoltzTraP2, band interpolation and Boltzmann transport (15 atoms, 5 bands, 367 irreducible k-points): 6 s on 4 vCPUs (AMD EPYC).", "Together these used 16 vCPU-minutes."]}}